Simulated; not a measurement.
{"step": "SiCl2N(C(CH3)(NCH3))(CH3)* → Me-amd* + SiCl2*", "abbreviations": {"Me-amd": "N,N'-dimethylacetamidinate, C4H9N2"}, "face": "NiSi₂(111)", "about": "Part of a network of reactions for the thermal atomic layer deposition of NiSi2 on itself. The slab was cut from the crystal at rev-vdW-DF2's lattice (a = 5.437 Å), and is 10.9 Å thick, with its lowest 50% of atoms held and Si outermost. In rev-vdW-DF2 it had the lowest surface energy of 18 endings of 9 low-index faces that aren't polar, each in its smallest cell, at chemical potentials midway between those of the film's equilibria with its two neighbouring solids. In rev-vdW-DF2's tests of this slab with Cl, CO and an adatom, a finer k-mesh than the energies' moved an energy of adsorption by up to 0.02 eV (2.5%), a wider cell (where the site was the same) by 0.009 eV (1.1%), and more held layers by 0.01 eV (1.2%), where the percentages are of those energies' mean size.", "method": "Plane-wave PAW DFT in our DFT code. rev-vdW-DF2 made the structures and vibrations, from starts that learned potentials proposed, and r²SCAN+rVV10, optB88-vdW and RPBE are single points on those structures. optB88-vdW is close kin to rev-vdW-DF2, so their agreement shows little, and RPBE has no dispersion, so it binds large fragments too weakly. A star marks what is adsorbed. Each fragment is alone in its cell on a clean face, where a film that grows is crowded and rough. Energies are electronic, with no zero-point energy unless they say so. The slab is Ni36Si72, with its lowest 54 atoms held, in a cell of 1.15 nm² by 27.5 Å, with a dipole correction. Its k-mesh is 2×2 shifted for structures and 3×3 shifted for energies, which are extrapolated from a Gaussian smearing of 0.2 eV. Each energy had a search for lower electronic states. rev-vdW-DF2's also tested for a magnet, and the other methods have spin only where it found one. Wavenumbers are with the slab held still, so by the reduced mass the stretch of a bond to one of its atoms is too low, by up to about half where that atom is much the lighter. Reactants and products are each at their lowest found, and apart, from runs that aren't among those timed here. Atoms count as bonded within 1.22 times the sum of their covalent radii plus 0.1 Å, and hollows of different stacking aren't told apart.", "search": "The learned potential PET-MAD began 18 scans and 40 guesses with the bonds half made, and refined the lowest, which it also tried at 24 other places. Another learned potential climbed from 32 copies of the lowest tops. DFT tried 3 of the lowest paths, and a lower one may exist. Moves between sites and conformers are taken to be faster than the step. One calculator jumped between all these structures, which is the likely cause of any warning on its trajectory's energy.", "known_errors": ["Against 15 barriers of small molecules on Ru, Rh, Ir and NiAl, derived from measurements (three are those of functionals that match molecular beams, one of them RPBE), the mean absolute error was 0.41 eV (46% of the mean size) in rev-vdW-DF2, 0.50 (55%) in r²SCAN+rVV10, 0.35 (39%) in optB88-vdW and 0.16 (18%) in RPBE. On average rev-vdW-DF2 put the 7 from the gas 0.56 eV (77%) too low, the 5 splittings on the surface 0.29 eV (31%) too low and the 3 recombinations 0.28 eV (22%) too high. In rev-vdW-DF2, 29 differences between them of over 0.2 eV (0.87 on average) were 58% off, and 86% had the right sign. So rev-vdW-DF2 missed our pass mark (0.2 eV and 25%, with differences under 50% off and 85% right in sign). RPBE met it. Trends between faces are barely tested. No measured case had a halogen, a precursor or a large ligand, or was on Mo or a silicide.", "A random 162 steps were searched again on PET-MAD alone, about three times as hard and from another seed. In rev-vdW-DF2 its top was over 0.1 eV lower (about 14% of a typical barrier) in 24, and that much higher in 11. Only 10 of the lower ones were converged saddles that lead to the products, and those were at most 0.5 eV lower.", "As a test of the program alone, VASP made r²SCAN+rVV10 single points on the same structures for 1099 steps of smaller fragments without spin. Its barriers differed from our DFT code's by a mean 0.004 eV (0.6% of their mean size), and by at most 0.03."], "outcome": "The top is a saddle that was converged on DFT's forces, with a negative curvature along its mode. DFT relaxations from its two sides gave the structures before and after it. Those could stop at 0.05 eV/Å, so either may be a shelf and no true minimum.", "top_above_the_reactants_eV": {"rev-vdW-DF2": 0.79, "r²SCAN+rVV10": 0.93, "optB88-vdW": 0.81, "RPBE": 0.95, "range": "0.16 eV, 18% of their mean size (0.14 eV without RPBE)"}, "reaction_energy_eV": {"rev-vdW-DF2": 0.14, "r²SCAN+rVV10": 0.23, "optB88-vdW": 0.16, "RPBE": -0.1, "range": "0.33 eV, 210% of their mean size (0.09 eV without RPBE)", "signs": "differ, but only by RPBE's"}, "rates": {"about": "By transition-state theory, at kT/h over the highest in free energy of the top and the two sides, with no tunnelling, diffusion or count of equivalent paths. Where two fragments meet, a constant is per site, and is to be multiplied by both coverages. The adsorbate's atoms vibrate harmonically on a rigid slab, with imaginary modes and those under 50 cm⁻¹ raised to that, which understates the entropy of what is loosely bound.", "°C": [200, 300, 400], "forward": {"rev-vdW-DF2_zero_point_change_to_the_top_eV": -0.04, "rev-vdW-DF2_prefactor_over_the_top_at_300_°C_per_s": "8.2e+12", "log10_rate_constant_per_s": {"rev-vdW-DF2": [4.9, 6.3, 7.4], "r²SCAN+rVV10": [3.5, 5.2, 6.4], "optB88-vdW": [4.7, 6.1, 7.2], "RPBE": [3.3, 5.0, 6.2], "range": [1.6, 1.3, 1.2], "range_without_RPBE": [1.4, 1.1, 1.0]}}, "backward": {"rev-vdW-DF2_zero_point_change_to_the_top_eV": -0.02, "rev-vdW-DF2_prefactor_over_the_top_at_300_°C_per_s": "1.9e+12", "log10_rate_constant_per_s": {"rev-vdW-DF2": [5.5, 6.7, 7.6], "r²SCAN+rVV10": [5.1, 6.4, 7.3], "optB88-vdW": [5.5, 6.7, 7.5], "RPBE": [1.4, 3.3, 4.7], "range": [4.1, 3.4, 2.9], "range_without_RPBE": [0.4, 0.3, 0.3]}}}, "in_rev-vdW-DF2": {"apart": {"SiCl2N(C(CH3)(NCH3))(CH3)*": "N to 1 Si; Si to 1 Si", "Me-amd*": "N to 1 Si (×2)", "SiCl2*": "Si to 2 Si"}, "along_the_path": {"before": {"eV_against_the_top_on_the_structures_mesh": -0.8, "parting_N11–Si16_Å": 1.85, "bonded": "N to 1 Si; Si to 1 Ni and 2 Si"}, "top": {"eV_against_the_top_on_the_structures_mesh": 0.0, "parting_N11–Si16_Å": 3.0, "bonded": "N to 1 Si; Si to 1 Ni and 1 Si"}, "after": {"eV_against_the_top_on_the_structures_mesh": -0.53, "parting_N11–Si16_Å": 4.4, "bonded": "N to 1 Si (×2); Si to 1 Ni and 1 Si"}}, "at_the_top": {"bonds_to_the_slab_Å": {"N5–Si(s)": [1.81], "Si16–Ni(s)": [2.29], "Si16–Si(s)": [2.32]}, "own_bonds_Å": {"C1–N5": 1.47, "N5–C6": 1.38, "C6–C7": 1.51, "C6–N11": 1.3, "N11–C12": 1.46, "Si16–Cl17": 2.09, "Si16–Cl18": 2.09}, "bader_charge_e": -0.73, "bader_charges_e": {"C1": 0.32, "N5": -1.42, "C6": 1.03, "C7": 0.01, "N11": -1.14, "C12": 0.33, "Si16": 1.46, "Cl17": -0.73, "Cl18": -0.73}, "work_function_eV": {"clean": 4.74, "with_it": 4.21}, "d_band_centre_of_the_bonded_atoms_when_clean_eV": -2.67, "largest_move_of_a_slab_atom_Å": 0.22, "wavenumbers_cm-1": "63i 45 57 66 87 95 119 123 130 153 160 181 204 211 221 255 270 315 344 417 495 501 525 543 612 809 951 1001 1024 1067 1091 1105 1116 1159 1309 1349 1383 1407 1412 1426 1437 1440 1448 1457 1557 2895 2914 2950 2950 2990 2993 3019 3023 3055", "structure_Å": "C1 0.00 0.00 2.55; H2 0.20 -0.27 3.59; H3 -0.45 1.01 2.50; H4 0.97 0.04 2.03; N5 -0.84 -1.01 1.90; C6 -1.84 -1.60 2.65; C7 -2.20 -0.94 3.96; H8 -1.53 -1.28 4.77; H9 -2.13 0.15 3.89; H10 -3.22 -1.20 4.25; N11 -2.42 -2.67 2.20; C12 -3.42 -3.33 3.02; H13 -3.76 -4.24 2.50; H14 -3.02 -3.64 4.00; H15 -4.31 -2.70 3.19; Si16 0.08 -4.23 1.63; Cl17 1.11 -3.10 3.05; Cl18 -0.79 -5.75 2.77; Si(s) -0.54 -1.48 0.18; Ni(s) -0.48 -3.72 -0.53; Si(s) 1.60 -5.01 0.06"}}, "run_times": ["a search for a fragment's poses with the learned potential PET-MAD (126 atoms): 1,291 s on 16 vCPUs (Intel Xeon).", "a search for a step's saddles with the learned potential PET-MAD (126 atoms): 1,066 s on 16 vCPUs (AMD EPYC).", "rev-vdW-DF2 search for a saddle and its ends in our DFT code, with the learned potential PET-MAD choosing the steps, 2 runs (126 atoms): 631 to 877 s each on 16 vCPUs (AMD EPYC, Intel Xeon).", "rev-vdW-DF2 relaxation of a slab in our DFT code (108 atoms): 33 s on 16 vCPUs (AMD EPYC).", "rev-vdW-DF2 single point on a slab in our DFT code, with a search for lower electronic states, 3 runs (108 to 126 atoms): 26 to 510 s each on 16 vCPUs (AMD EPYC, Intel Xeon).", "r²SCAN+rVV10 single point on a slab in our DFT code, with a search for lower electronic states, 2 runs (108 to 126 atoms): 128 to 1,043 s each on 16 vCPUs (AMD EPYC, Intel Xeon).", "optB88-vdW single point on a slab in our DFT code, with a search for lower electronic states, 2 runs (108 to 126 atoms): 47 to 135 s each on 16 vCPUs (AMD EPYC, Intel Xeon).", "RPBE single point on a slab in our DFT code, with a search for lower electronic states, 2 runs (108 to 126 atoms): 45 to 68 s each on 16 vCPUs (AMD EPYC, Intel Xeon).", "searches for saddles and their ends with a learned potential, and not DFT (126 atoms): 26 s on one shared H100.", "rev-vdW-DF2 force constants of an adsorbate by finite differences in our DFT code, 3 runs (126 atoms): 655 to 2,221 s each on 16 vCPUs (AMD EPYC, Intel Xeon)."]}